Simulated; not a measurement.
{"formula": "CaZrTeO6", "space_group": "P-31c", "property": "infrared spectrum", "method": {"name": "r²SCAN, from the harmonic vibrations at Γ and the Born charges", "program": "dft", "known_error": "In our tests of r²SCAN on 200 measured infrared and Raman lines of 41 crystals, half of the frequencies were within 1.6% and nine in ten within 7%, soft ones worst, but no intensity was compared with a measurement."}, "notes": ["By symmetry, the optical modes are 3A1g + 8Eg, seen in Raman spectra alone; 5A2u + 9Eu, seen in infrared spectra alone; and 4A1u + 5A2g, seen in neither.", "Only a few kinds of bond are examined in naming a mode's motion, so it may also stretch others.", "The lines are at their harmonic, transverse frequencies. Stability away from Γ wasn't calculated. Intensities are areas, averaged over directions and for a mole of the formula as it's written. A relative one has the largest as 100, and is null where symmetry forbids the line. Brackets give the direction of the field that is absorbed. Only the main shares of the kinetic energy are given.", "The values leave out spin–orbit coupling.", "The remaining notes are on the crystal's structure and ground state.", "The crystal lies 43 meV per atom above another structure of this formula, one from our own calculations in space group Pna2_1.", "The gap in r²SCAN is typically 20 to 30% too narrow, by our tests."], "structure": {"cell": {"a": 5.378, "c": 9.818}, "sites": [["Ca", "2b", 0, 0, 0], ["Zr", "2c", "1/3", "2/3", 0.25], ["Te", "2d", "2/3", "1/3", 0.25], ["O", "12i", 0.0247, 0.3799, 0.6407]], "relaxed_in": "r²SCAN", "starting_structure": "a calculated one from the Alexandria database"}, "values": {"infrared_active_lines": 14, "strongest_line_cm-1": 439, "its_intensity_km_per_mol": 2290, "total_intensity_km_per_mol": 7179, "highest_polar_longitudinal_frequency_cm-1": 731, "lines": [{"frequency_cm-1": 73, "symmetry": "Eg", "relative_intensity": null, "raman_active": true, "kinetic_energy": "Te 41%, Zr 30%, O 29%"}, {"frequency_cm-1": 95, "symmetry": "A2g", "relative_intensity": null, "raman_active": false, "kinetic_energy": "Zr 89%"}, {"frequency_cm-1": 97, "symmetry": "A2u (∥ c)", "relative_intensity": 3, "raman_active": false, "kinetic_energy": "Zr 53%, Te 29%, O 15%"}, {"frequency_cm-1": 112, "symmetry": "A2g", "relative_intensity": null, "raman_active": false, "kinetic_energy": "Te 75%, O 25%"}, {"frequency_cm-1": 172, "symmetry": "Eu (⊥ c)", "relative_intensity": 0, "raman_active": false, "kinetic_energy": "Ca 89%"}, {"frequency_cm-1": 184, "symmetry": "A2u (∥ c)", "relative_intensity": 7, "raman_active": false, "kinetic_energy": "Ca 51%, O 35%"}, {"frequency_cm-1": 191, "symmetry": "Eu (⊥ c)", "relative_intensity": 13, "raman_active": false, "kinetic_energy": "Ca 65%, O 29%"}, {"frequency_cm-1": 195, "symmetry": "Eu (⊥ c)", "relative_intensity": 2, "raman_active": false, "kinetic_energy": "O 62%, Ca 30%"}, {"frequency_cm-1": 226, "symmetry": "Eg", "relative_intensity": null, "raman_active": true, "kinetic_energy": "O 88%"}, {"frequency_cm-1": 252, "symmetry": "A1u", "relative_intensity": null, "raman_active": false, "kinetic_energy": "Ca 96%"}, {"frequency_cm-1": 252, "symmetry": "A2u (∥ c)", "relative_intensity": 4, "raman_active": false, "kinetic_energy": "O 55%, Ca 34%"}, {"frequency_cm-1": 259, "symmetry": "A2g", "relative_intensity": null, "raman_active": false, "kinetic_energy": "O 91%"}, {"frequency_cm-1": 284, "symmetry": "Eu (⊥ c)", "relative_intensity": 52, "raman_active": false, "kinetic_energy": "Zr 55%, O 36%"}, {"frequency_cm-1": 290, "symmetry": "Eg", "relative_intensity": null, "raman_active": true, "kinetic_energy": "Zr 54%, O 36%"}, {"frequency_cm-1": 316, "symmetry": "A1u", "relative_intensity": null, "raman_active": false, "kinetic_energy": "O 98%"}, {"frequency_cm-1": 336, "symmetry": "Eu (⊥ c)", "relative_intensity": 16, "raman_active": false, "kinetic_energy": "O 61%, Te 31%"}, {"frequency_cm-1": 339, "symmetry": "A1g", "relative_intensity": null, "raman_active": true, "kinetic_energy": "O 100%"}, {"frequency_cm-1": 346, "symmetry": "Eg", "relative_intensity": null, "raman_active": true, "kinetic_energy": "O 69%, Te 29%"}, {"frequency_cm-1": 439, "symmetry": "Eu (⊥ c)", "relative_intensity": 100, "raman_active": false, "kinetic_energy": "O 88%"}, {"frequency_cm-1": 451, "symmetry": "Eg", "relative_intensity": null, "raman_active": true, "kinetic_energy": "O 91%"}, {"frequency_cm-1": 494, "symmetry": "Eg", "relative_intensity": null, "raman_active": true, "kinetic_energy": "O 98%"}, {"frequency_cm-1": 497, "symmetry": "Eu (⊥ c)", "relative_intensity": 42, "raman_active": false, "kinetic_energy": "O 98%"}, {"frequency_cm-1": 505, "symmetry": "A2u (∥ c)", "relative_intensity": 24, "raman_active": false, "kinetic_energy": "O 82%"}, {"frequency_cm-1": 531, "symmetry": "A2g", "relative_intensity": null, "raman_active": false, "kinetic_energy": "O 94%"}, {"frequency_cm-1": 564, "symmetry": "Eu (⊥ c)", "relative_intensity": 10, "raman_active": false, "kinetic_energy": "O 98%", "motion": "stretches Te–O"}, {"frequency_cm-1": 573, "symmetry": "Eg", "relative_intensity": null, "raman_active": true, "kinetic_energy": "O 97%", "motion": "stretches Te–O"}, {"frequency_cm-1": 593, "symmetry": "A2u (∥ c)", "relative_intensity": 21, "raman_active": false, "kinetic_energy": "O 86%", "motion": "stretches Te–O"}, {"frequency_cm-1": 631, "symmetry": "A1g", "relative_intensity": null, "raman_active": true, "kinetic_energy": "O 100%"}, {"frequency_cm-1": 636, "symmetry": "A1u", "relative_intensity": null, "raman_active": false, "kinetic_energy": "O 98%"}, {"frequency_cm-1": 642, "symmetry": "Eu (⊥ c)", "relative_intensity": 19, "raman_active": false, "kinetic_energy": "O 92%", "motion": "stretches Te–O"}, {"frequency_cm-1": 644, "symmetry": "Eg", "relative_intensity": null, "raman_active": true, "kinetic_energy": "O 92%", "motion": "stretches Te–O"}, {"frequency_cm-1": 685, "symmetry": "A1g", "relative_intensity": null, "raman_active": true, "kinetic_energy": "O 100%", "motion": "stretches Te–O"}, {"frequency_cm-1": 687, "symmetry": "A2g", "relative_intensity": null, "raman_active": false, "kinetic_energy": "O 79%, Te 16%", "motion": "stretches Te–O"}, {"frequency_cm-1": 689, "symmetry": "A1u", "relative_intensity": null, "raman_active": false, "kinetic_energy": "O 99%", "motion": "stretches Te–O"}]}, "ground_state": {"method": "r²SCAN", "program": "dft", "energy_above_hull_meV_per_atom": 43, "magnetic_order": "none"}, "notes_on_the_results": {"notes": ["The Born charges, as means over directions and each element's atoms, are 2.65 for Ca, 4.84 for Zr, 4.87 for Te and −2.06 for O. A line's dipole needn't follow from the mean Born charges, since their principal values run from 3.05 to 5.74 for Zr, from 3.37 to 5.62 for Te and from −2.99 to −1.13 for O."]}, "run_times": {"this_property": ["r²SCAN DFPT Γ-point phonons, permittivity and Born charges with their ground state (18 atoms, 48 k-points, further k-points of its own for the field's response): 37 s on 16 vCPUs (AMD EPYC)."]}}